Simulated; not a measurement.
{"formula": "Ga1.5As0.5O3", "space_group": "C2/m", "property": "random alloy", "of": {"alloy": "(Ga1-xAsx)2O3", "x": 0.25}, "method": {"name": "r²SCAN on a special quasirandom cell of 120 atoms, at 0 K and without the entropy of mixing; the gap is HSE06's without spin–orbit coupling, self-consistent on one k-point, plus what a dense mesh adds in the end members, and with degenerate band edges averaged", "program": "The DFT code, and icet 4.0 for the arrangement", "known_error": "In our tests on 31 oxides and halides of Zn, Cd, Ga, In, Ge, Sn or Sb, HSE06's gap was nearly always narrower than the measured one, by 0.55 eV on average."}, "notes": ["The distances are means over each shared site's 4 or 6 nearest atoms in the structure that is given, and leave out any bond that the cell has formed since.", "As is spread evenly over 2 kinds of site, though real atoms may prefer one.", "Coordinates of k are in the reciprocal axes of the conventional cell."], "caution": "Some of these results are doubtful; see the notes after them.", "values": {"band_gap_eV": 3.3, "band_gap_with_spin_orbit_eV": 3.3, "gap_type": null, "bowing_at_this_x_eV": null, "end_members_gaps_in_this_structure_eV": {"Ga2O3": 4.18}, "mixing_energy_meV_per_atom": 65.7, "interaction_parameter_eV_per_shared_site": 0.876, "formation_energy_eV_per_atom": -1.752, "density_g_per_cm3": 5.54, "volume_Å3_per_atom": 11.39, "volume_above_vegards_law_percent": -3.8, "mean_lengths_of_the_given_structures_bonds_Å": {"Ga–O": 1.97, "As–O": 2.16}}, "structure": {"cell": {"a": 12.413, "b": 3.083, "c": 6.224, "beta": 107.03}, "sites": [[{"Ga": 0.75, "As": 0.25}, "4i", 0.1018, 0, 0.3094], [{"Ga": 0.75, "As": 0.25}, "4i", 0.3456, 0, 0.1842], ["O", "4i", 0.1534, 0, 0.6097], ["O", "4i", 0.1743, 0, 0.0601], ["O", "4i", 0.4824, 0, 0.7522]], "relaxed_in": "r²SCAN", "starting_structure": "one between the relaxed Ga2O3 and As2O3, both begun in the structure of Ga2O3, which is a measured one from the Crystallography Open Database"}, "ground_state": {"method": "r²SCAN", "program": "dft", "energy_above_hull_meV_per_atom": 130}, "notes_on_the_results": {"notes": ["The cell didn't keep the structure that is given, since its atoms moved up to 1.1 Å from their sites, so its values are those of a distorted form.", "The valence top has only 11% of its weight near k = (1, 0.1, −0.5) and the conduction bottom has only 38% of its weight at Γ, unlike an end member's, so the gap counts as neither direct nor indirect. It may be narrower in a larger cell.", "The bowing has no value, since the end members' structures differ too much. Taken as they stand, the gaps would give 4.53 eV.", "That figure is of the gap from near k = (1, 0.1, −0.5) to Γ, which is 4.18 eV in Ga2O3 and 4.06 in As2O3.", "In the form that it relaxes to, As2O3 has a gap of 3.47 eV.", "As2O3 keeps this space group, but differs much from Ga2O3 in its atoms' places or its cell's shape, and the mixing energy and Vegard's law are taken from that form.", "By a learned potential, As2O3 would distort in this structure and gain 148 meV per atom. Its energy and volume leave that out, while the alloy's cell was free to distort, so the mixing energy may be too low, and the departure from Vegard's law may be the distortion's.", "Among measured and predicted phases the hull is of Ga2O3 (C2/m) and As2O3 (P2_1/c), and lies 64 meV per atom below those end members.", "The structure is the supercell's average, in Ga2O3's symmetry, and the atoms lie up to 1.14 Å from its sites. A learned potential took the relaxation's first steps, and DFT finished it.", "The formation energy is relative to black As (not its usual form), α-Ga and O₂ molecules."]}, "run_times": {"this_property": ["r²SCAN single point, 3 runs (10 atoms): from 6 s (96 k-points) to 21 s (96 k-points, spin-polarised) on 4 vCPUs, summing to 39 s.", "r²SCAN relaxation (10 atoms, 96 k-points, 6 steps): 25 s on 4 vCPUs (Intel Xeon).", "r²SCAN single point with band energies, 3 runs (10 atoms, 96 k-points): from 13 s (bands at 34 k-points) to 35 s (bands at 179 k-points) on 4 vCPUs (Intel Xeon), summing to 63 s.", "The learned potential PET-MAD, first guess at the structure, which DFT may not use (10 atoms): 20 s on 4 vCPUs (AMD EPYC).", "r²SCAN single point, 3 runs (10 atoms): from 10 s (60 k-points, spin-polarised) to 11 s (96 k-points, spin-polarised) on 4 vCPUs (Intel Xeon), summing to 31 s.", "r²SCAN relaxation, 3 runs (10 atoms): from 8 s (48 k-points, 6 steps) to 21 s (81 k-points, 10 steps) on 4 vCPUs (Intel Xeon), summing to 45 s.", "r²SCAN relaxation, 4 runs: from 7 s (10 atoms, 270 k-points, 2 steps) to 2.4 min (120 atoms, 2×2×2 k-mesh, 8 steps) on 16 vCPUs, summing to 3.0 min.", "r²SCAN single point with band energies, 2 runs: 5 s (10 atoms, 81 k-points, bands at 139 k-points) and 50 s (120 atoms, 1 k-point, bands at 8 k-points) on 16 vCPUs.", "r²SCAN single point with band energies, 4 runs (10 atoms): from 5 s (12 k-points, bands at 5 k-points) to 11 s (81 k-points, bands at 46 k-points) on 4 vCPUs (Intel Xeon), summing to 28 s.", "The learned potential PET-MAD, relaxations of the shaken end members, with the choice of their supercell (120 atoms): 2.9 min on 4 vCPUs (Intel Xeon).", "HSE06 single point with band energies, 4 runs (10 atoms, bands at 5 k-points): from 10 s (12 k-points) to 20 s (72 k-points) on 16 vCPUs (Intel Xeon), summing to 63 s.", "icet and the learned potential PET-MAD, search for a special quasirandom structure, and its relaxation to start DFT from (120 atoms): 3.3 min on 4 vCPUs (Intel Xeon).", "r²SCAN+SOC single point with band energies, 2 runs (10 atoms, 12 k-points, bands at 5 k-points): 8 to 13 s each on 4 vCPUs (Intel Xeon).", "HSE06 single point with unfolded bands (120 atoms, 1 k-point, bands at 5 k-points): 31 min on 16 vCPUs (Intel Xeon).", "Together these used 10 vCPU-hours.", "Its runs, timed or not, include those on its pure end members."]}}